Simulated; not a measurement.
{"title": "La dissolved in V₂N", "series": ["Guests in V₂N, on the V site", "La in conducting nitrides, on a metal's site"], "method": "Plane-wave PAW DFT in our DFT code, in a neutral periodic cell of the ideal crystal, of fixed size, at 0 K, with no zero-point energy or spin–orbit coupling. The learned potentials PET-MAD-S 1.6 and PET-OMat-S 1.0 proposed starting structures, and give none of the values. r²SCAN relaxed them with quicker settings: a 2×2×2 k-mesh, a smearing of 0.2 eV, coarser grids, larger cores for a host's late metals, and plane waves that fade out around 390 eV. r²SCAN's energies are single points at those structures, on a 6×6×6 mesh (interpolated from a coarser one) with that cutoff at 510 eV and a search for lower electronic and magnetic states, and are extrapolated from a smearing of 0.1 eV to none. PBEsol, RPBE and optB86b-vdW gave single points on the coarse mesh, with spin only where r²SCAN has moments and with those structures stretched to each one's own lattice, and take r²SCAN's correction for the mesh. As a second code, VASP repeated r²SCAN's single points on the coarse mesh, at 600 eV and with its own PAW datasets, and takes the same correction. It's left out where its run seems to have lost the guest's moment, or didn't converge.", "definitions": "A solution energy is that of putting one guest atom in the crystal, and is positive where that costs energy. The guest comes from double hexagonal close-packed La. A removed host atom goes to a reservoir at either of two limits. Each is where the host meets that pure element (body-centred cubic V; N₂ gas) or, if that comes first, where the other element's vacancies cost nothing. Each method has its own limits, which are named as in r²SCAN. These are outer bounds, which ignore antisites, the host's other compounds and any that the guest would form. A relaxation volume is by how much the defect would swell the crystal at a fixed shape (which the bulk modulus also assumes), from the cell's pressure. The strain energy is roughly what that swelling would take off the solution energy, and hasn't been taken off. A route's highest saddle includes the making of any vacancy, and so is its activation energy in equilibrium, along its easiest direction. Routes and sites that aren't listed aren't compared, and may be lower.", "known_errors": "These solution energies haven't been checked against measurements. In compounds, activation energies were on average 51% off the measured ones, and 9 of 10 were too high. That misses our mark for the values. In tests, a final mesh 1.6 times as dense moved 9 solution energies by 0.03 eV on average (0.9% of their size, and 0.06 eV at most). Cells of twice the size moved 15 solution energies by 0.05 eV on average (1.4% of their size, and 0.19 eV at most). VASP in our DFT code's place moved 9 solution energies by 0.01 eV on average (0.3% of their size, and 0.03 eV at most).", "doubts": ["Some of these results are doubtful; see the notes after them."], "host": {"name": "V₂N", "structure": "ε-Fe₂N type, a hexagonal metal with half its octahedral holes filled", "space_group": "P-31m (162)", "r²SCAN lattice constants, Å": [4.876, 4.876, 4.515], "r²SCAN bulk modulus, GPa": 287, "supercell": "108 sites, at least 10.75 Å from their images", "formation energy, eV per atom": {"r²SCAN": -1.1, "PBEsol": -1.12, "RPBE": -0.85, "optB86b-vdW": -1.1, "r²SCAN in VASP": -1.1}, "r²SCAN mean Bader charges, e": {"V": 0.89, "N": -1.79}, "r²SCAN chemical potentials, in eV from the pure elements'": {"V-rich": {"V": 0.0, "N": -3.29}, "N-rich": {"V": -1.64, "N": 0.0}}}, "sites": {"on the V site": {"solution energy, eV": {"against pure V": {"r²SCAN": 5.35, "PBEsol": 5.1, "RPBE": 4.82, "optB86b-vdW": 4.92, "r²SCAN in VASP": 5.33}, "V-rich": {"r²SCAN": 5.35, "PBEsol": 5.1, "RPBE": 4.82, "optB86b-vdW": 4.92, "r²SCAN in VASP": 5.33}, "N-rich": {"r²SCAN": 3.7, "PBEsol": 3.42, "RPBE": 3.55, "optB86b-vdW": 3.27, "r²SCAN in VASP": 3.68}}, "agreement": "r²SCAN, PBEsol, RPBE and optB86b-vdW put its value against pure V from 4.82 to 5.35 eV, a spread of 10% of r²SCAN's value.", "in r²SCAN": {"guest's nearest atoms' distances, Å": {"N": [2.26, 2.28, 2.28], "V": [2.78, 2.8, 2.8, 2.85, 2.85]}, "guest's Bader charge, e": 0.91, "guest's Bader volume, Å³": 17.4, "guest's moment, μB": 0.0, "relaxation volume, Å³": 16.6, "those distances in the perfect crystal, Å": {"N": [1.98, 1.98, 1.98]}, "guest's distance from the site, Å": 0.19, "largest move of a host atom, Å": 0.29, "strain energy of the fixed cell, eV": 0.22, "atoms around the guest (x y z from it, Å)": "N -0.98 1.70 1.12; N -0.93 -1.49 -1.47; N 1.75 0.06 -1.46; V 0.82 -1.41 2.24; V 0.73 1.58 2.19; V -1.73 0.16 2.20; V -0.09 -2.85 -0.18; V 2.51 -1.34 -0.18; V 0.78 -1.34 -2.50; V -2.57 -1.40 -0.27; V 2.50 1.53 -0.27; V -2.59 1.54 -0.08; V -0.03 3.02 -0.08; V -1.72 0.01 -2.53; V 0.85 1.49 -2.53; N 1.55 -2.69 0.93"}}}, "compared": {"V-rich": {"each route's highest saddle over the guest on its lowest site, or in a pair with a vacancy where that lies lower, eV": {"by V vacancies": {"r²SCAN": 4.75, "PBEsol": 4.88, "RPBE": 4.31, "optB86b-vdW": 4.63, "r²SCAN in VASP": 4.73}}, "such a pair's depth under the lowest site, with its vacancy paid for and with no clusters, eV": {"on V sites": {"r²SCAN": 0.67, "PBEsol": 0.37, "RPBE": 0.49, "optB86b-vdW": 0.4, "r²SCAN in VASP": 0.66}}}, "N-rich": {"each route's highest saddle over the guest on its lowest site, or in a pair with a vacancy where that lies lower, eV": {"by V vacancies": {"r²SCAN": 4.75, "PBEsol": 4.88, "RPBE": 4.31, "optB86b-vdW": 4.63, "r²SCAN in VASP": 4.73}}, "such a pair's depth under the lowest site, with its vacancy paid for and with no clusters, eV": {"on V sites": {"r²SCAN": 2.31, "PBEsol": 2.05, "RPBE": 1.76, "optB86b-vdW": 2.04, "r²SCAN in VASP": 2.31}}}}, "notes_on_the_results": {"doubts": ["The route by V vacancies has doubts, which its own record lists."]}, "run_times": ["r²SCAN relaxation of the perfect supercell, in our DFT code (108 atoms): 55 s on 16 vCPUs (AMD EPYC).", "r²SCAN single points at the full cutoff, on the fine mesh with a search for lower electronic states, and on the coarse mesh, in our DFT code (108 atoms): 657 s on 16 vCPUs (AMD EPYC).", "single points in PBEsol, RPBE, optB86b-vdW, in our DFT code (108 atoms): 103 s on 8 vCPUs (AMD EPYC).", "relaxations of a reference crystal or molecule in each functional, in our DFT code, 8 runs (1 to 9 atoms): 8 to 49 s each on 8 vCPUs (AMD EPYC).", "a search for single sites' forms with the learned potential PET-MAD-S 1.6, which only proposes structures (108 atoms): 74 s on 4 vCPUs (AMD EPYC).", "r²SCAN relaxations of one site, in our DFT code (108 atoms): 101 s on 8 vCPUs (AMD EPYC 9755).", "r²SCAN single points at the full cutoff, on the fine mesh with a search for lower electronic states, and on the coarse mesh, in our DFT code (108 atoms): 51 s on one H100.", "single points in PBEsol, RPBE, optB86b-vdW, in our DFT code (108 atoms): 14 s on one H100."]}